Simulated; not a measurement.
{"material": "amorphous SiO₂/largely crystalline HfO₂ with an oxide layer of 50% Nb and 50% Tm", "family": "dipole layers between amorphous silica and largely crystalline hafnia", "design": {"dopant": "Tm", "codopant": "Nb", "share": 50}, "added_cations_1e14_per_cm2": {"Nb": 3.63, "Tm": 3.63}, "method": "Learned potentials made this structure. NEP89 quenched the two films, and PET-MAD relaxed them, and then, with every mass set to 25 u, melted the middle of the stack at 5000 K, held it at 3200 K for 4.5 ps, cooled it to 1400 K in 9 ps and then to 100 K, and relaxed it. r²SCAN in our DFT code at 500 eV (PAW, Γ point, dipole correction) then relaxed it for up to 12 steps, towards 0.12 eV/Å. Atoms tagged 0 stayed where the potentials put them, and those tagged 2 moved as one body. The undoped stacks' and crystalline oxides' values were calculated beforehand in our DFT code, with the same PAW files. A threshold shift is the vacuum step of a blank, which is the same stack with a layer of HfO₂, less this stack's. The learned potential is poor for open 4f shells, so it melted Lu in place of Tm, and only the DFT relaxation tells the two apart. There Tm is trivalent, with its 4f electrons held in the core, so their levels are left out of the gap.", "check_against_measurements": "This method missed its check: for six elements, differences between mean shifts were 0.32 V off, where 0.25 was allowed and predicting no change gives 0.44. That supports a large change's direction, and not its size. The other quantities are unchecked. No measured shift was compared for Nb. No measured shift was compared for Tm.", "limits": "There is no silicon channel, gate metal or fixed charge, and the layer was put at the interface by hand. The potentials have no explicit long-range electrostatics. PET-MAD's energies favour large dipoles more than r²SCAN's do, so it probably exaggerates differences between layers. The slab's free faces can set its gap. The melt's height is fixed by an assumed volume for each oxide, which the added thickness mostly repeats.", "note": "This is one small glass. Its step scatters from glass to glass by 0.6 to 1.2 V, depending on the layer, so only the mean of many is a prediction. A state's shares are as our DFT code divides it among the atoms, and another division would give other shares.", "caution": "Some of these results are doubtful; see the notes after them.", "zero_of_the_shifts": "The blank only adds HfO₂ to HfO₂, which should shift nothing, yet its vacuum step lies 0.26 ± 0.05 V from that of the stack with no layer, for an unknown cause. So the zero of these shifts is unsure by about that much, and those from the blank were mostly more negative than the measured ones. This layer's mean shift is negative from the blank and positive from the stack with no layer, so the calculation doesn't show which way it moves a threshold.", "threshold_shift_of_all_cells_V": {"mean": -0.153, "standard_error": 0.073, "cells": 128, "mean_from_the_stack_with_no_layer": 0.112}, "r2SCAN": {"vacuum_step_hafnia_less_silica_eV": -1.501, "slab_gap_eV": 2.917, "highest_filled_state_shares": {"O": 0.96, "Si": 0.04, "Hf": 0.0, "Nb": 0.0, "Tm": 0.0}, "lowest_empty_state_shares": {"O": 0.36, "Si": 0.0, "Hf": 0.03, "Nb": 0.6, "Tm": 0.0}, "threshold_shift_V": -0.059, "largest_force_left_eV_per_angstrom": 0.095, "dopants": {"Nb": {"effective_coordination_number": 4.43, "oxygen_bond_angstrom": 1.886, "share_of_its_oxygens_on_Si": 0.27, "share_of_its_oxygens_on_Hf": 0.33}, "Tm": {"effective_coordination_number": 4.67, "oxygen_bond_angstrom": 2.182, "share_of_its_oxygens_on_Si": 0.33, "share_of_its_oxygens_on_Hf": 0.5}}, "Si_O_Si_bridges": 45, "oxygens_on_one_Si": 7, "O_O_bonds": 0}, "structure_from_the_learned_potentials": {"cell_angstrom": [10.5, 10.5, 30.0], "elements": "O O Si O O O O Si Si O O Si O O O Si O O Si Si Si O O Si O O O Si O O Si Si O O O O O Si Si O O O Si Si O O Si O O Si O O O O O O O O O Si O Si Si O O O O Si Si O O Si O Hf O Hf O Hf Hf O O Hf Hf O O O O Hf O O O O O O O Hf O Hf O Hf O Hf O O Hf O O Hf O O O Hf O Hf O O O O O Hf O O O Hf O O O O Hf Hf O Hf Hf Hf O O O Hf O O O O O Hf O O O Nb O O O O Tm Nb O O O O Tm O O Nb Tm O Tm O O Nb", "tags": "011101000101001110010010000011001100010010101110111010100001101011110111112211121121222211222112111112122111222222221111121112121221121222211222111111111111111111111111", "positions_angstrom": [[2.293, 9.936, 7.442], [9.071, 9.311, 10.982], [5.278, 7.225, 12.158], [2.473, 6.06, 10.562], [10.026, 10.475, 7.647], [8.166, 4.44, 13.282], [7.614, 9.796, 6.338], [3.198, 8.731, 6.848], [0.568, 2.601, 8.915], [4.595, 0.545, 13.213], [9.346, 1.275, 5.55], [4.248, 10.104, 11.897], [1.461, 1.271, 8.923], [9.196, 4.045, 5.682], [6.36, 0.4, 15.489], [6.828, 6.388, 9.9], [5.19, 8.817, 12.162], [6.15, 9.936, 8.494], [1.002, 10.329, 8.342], [8.103, 10.241, 11.9], [3.392, 6.002, 7.724], [3.493, 7.612, 8.0], [6.921, 0.236, 10.905], [0.441, 7.893, 6.047], [5.853, 1.203, 6.532], [0.282, 7.858, 7.689], [1.754, 5.787, 7.79], [6.083, 5.442, 6.989], [8.056, 7.404, 9.971], [4.485, 0.36, 10.478], [0.398, 6.431, 8.499], [9.341, 2.633, 6.471], [7.332, 5.164, 10.892], [3.398, 4.108, 11.475], [2.081, 8.043, 5.775], [0.166, 2.857, 7.373], [4.703, 9.292, 6.366], [2.847, 4.556, 9.973], [6.062, 10.117, 6.877], [10.09, 9.16, 5.466], [6.566, 6.632, 12.999], [6.029, 2.026, 8.993], [2.815, 5.564, 12.105], [9.2, 10.286, 6.242], [1.054, 9.421, 9.705], [1.525, 3.76, 9.519], [1.226, 9.609, 11.304], [9.614, 5.577, 7.904], [0.78, 0.624, 11.7], [4.958, 0.112, 14.726], [9.924, 2.354, 10.052], [6.267, 6.156, 8.432], [3.954, 6.526, 12.809], [4.55, 5.86, 6.523], [2.742, 9.541, 11.883], [10.116, 6.56, 5.536], [7.469, 5.895, 6.216], [5.995, 3.833, 6.993], [8.076, 2.392, 7.451], [5.917, 0.535, 9.699], [9.304, 7.927, 16.171], [9.087, 5.544, 6.327], [10.165, 1.786, 11.566], [3.85, 4.76, 8.694], [0.473, 8.312, 11.991], [9.076, 6.719, 12.268], [5.44, 6.847, 10.615], [9.452, 7.703, 10.9], [6.465, 2.39, 7.475], [8.83, 1.169, 12.197], [0.018, 6.792, 10.012], [7.768, 5.68, 12.371], [6.327, 4.599, 20.888], [8.272, 0.444, 20.51], [4.586, 0.551, 22.524], [8.078, 1.813, 24.103], [5.538, 0.011, 18.386], [2.528, 8.431, 18.994], [2.246, 4.359, 18.965], [6.324, 2.964, 24.532], [4.624, 2.099, 20.008], [6.989, 0.978, 17.411], [9.824, 4.399, 23.001], [1.277, 2.647, 19.556], [4.585, 5.801, 22.519], [9.831, 0.522, 24.477], [1.074, 0.556, 22.52], [4.58, 7.06, 24.1], [7.469, 1.929, 19.376], [7.956, 9.926, 18.736], [9.833, 8.214, 24.53], [8.081, 8.529, 22.717], [4.582, 8.528, 22.712], [6.382, 9.982, 20.854], [6.369, 7.022, 20.31], [4.578, 1.813, 24.103], [9.722, 1.862, 20.716], [4.518, 6.089, 20.378], [0.542, 2.962, 15.42], [5.996, 3.317, 19.359], [4.896, 8.967, 14.793], [1.075, 1.814, 24.102], [0.026, 0.238, 18.551], [1.075, 3.28, 22.711], [1.077, 7.064, 24.097], [2.606, 9.853, 20.799], [9.642, 4.681, 20.87], [9.721, 3.39, 19.351], [6.334, 0.523, 24.475], [4.578, 3.275, 22.708], [2.827, 5.771, 24.463], [9.83, 9.651, 23.004], [8.073, 5.806, 22.52], [2.826, 4.394, 22.998], [8.075, 3.28, 22.713], [1.069, 5.804, 22.517], [4.018, 6.026, 15.795], [0.378, 4.768, 18.324], [0.684, 8.039, 18.541], [9.613, 8.973, 17.91], [3.127, 4.53, 20.782], [2.828, 8.211, 24.529], [8.763, 2.251, 14.824], [4.519, 0.171, 20.242], [4.914, 4.96, 18.649], [6.328, 5.771, 24.476], [2.797, 6.46, 19.243], [6.328, 8.213, 24.534], [6.427, 8.528, 18.883], [6.333, 9.646, 23.006], [8.086, 0.556, 22.522], [0.902, 0.715, 20.285], [8.065, 5.916, 20.344], [6.326, 4.398, 23.003], [2.933, 3.124, 17.43], [9.825, 2.965, 24.53], [2.828, 0.522, 24.471], [8.079, 7.061, 24.104], [2.827, 2.963, 24.528], [8.028, 4.601, 18.826], [8.522, 7.357, 18.877], [1.08, 8.531, 22.706], [9.824, 5.772, 24.473], [2.831, 9.647, 23.003], [3.888, 0.858, 15.712], [0.083, 3.052, 12.526], [9.89, 9.794, 20.884], [9.954, 1.575, 16.176], [8.726, 10.486, 16.384], [1.944, 7.941, 14.762], [7.752, 9.506, 13.28], [2.83, 0.328, 18.665], [7.473, 8.861, 15.255], [2.723, 1.308, 17.077], [4.48, 8.39, 19.684], [6.401, 8.168, 17.015], [7.303, 5.531, 16.156], [10.01, 5.388, 14.989], [0.359, 7.009, 13.756], [1.205, 0.646, 16.266], [9.129, 2.481, 17.518], [3.558, 7.766, 15.536], [9.091, 5.883, 16.999], [1.57, 5.496, 13.087], [5.544, 4.766, 16.55], [3.206, 8.576, 17.147], [6.045, 2.762, 17.318], [9.786, 3.707, 14.104]]}, "structure_after_r2SCAN": {"cell_angstrom": [10.5, 10.5, 30.0], "elements": "O O Si O O O O Si Si O O Si O O O Si O O Si Si Si O O Si O O O Si O O Si Si O O O O O Si Si O O O Si Si O O Si O O Si O O O O O O O O O Si O Si Si O O O O Si Si O O Si O Hf O Hf O Hf Hf O O Hf Hf O O O O Hf O O O O O O O Hf O Hf O Hf O Hf O O Hf O O Hf O O O Hf O Hf O O O O O Hf O O O Hf O O O O Hf Hf O Hf Hf Hf O O O Hf O O O O O Hf O O O Nb O O O O Tm Nb O O O O Tm O O Nb Tm O Tm O O Nb", "tags": "011101000101001110010010000011001100010010101110111010100001101011110111112211121121222211222112111112122111222222221111121112121221121222211222111111111111111111111111", "positions_angstrom": [[2.293, 9.936, 7.442], [9.05, 9.383, 10.867], [5.194, 7.269, 12.105], [2.404, 6.112, 10.504], [10.026, 10.475, 7.647], [8.125, 4.488, 13.259], [7.614, 9.796, 6.338], [3.198, 8.731, 6.848], [0.568, 2.601, 8.915], [4.543, 0.644, 13.05], [9.346, 1.275, 5.55], [4.191, 10.13, 11.799], [1.461, 1.271, 8.923], [9.196, 4.045, 5.682], [6.258, 0.507, 15.33], [6.783, 6.414, 9.9], [5.161, 8.864, 12.077], [6.15, 9.936, 8.494], [1.002, 10.329, 8.342], [8.086, 10.285, 11.812], [3.392, 6.002, 7.724], [3.493, 7.612, 8.0], [6.851, 0.275, 10.9], [0.441, 7.893, 6.047], [5.853, 1.203, 6.532], [0.282, 7.858, 7.689], [1.754, 5.787, 7.79], [6.083, 5.442, 6.989], [7.986, 7.455, 9.981], [4.417, 0.35, 10.367], [0.398, 6.431, 8.499], [9.341, 2.633, 6.471], [7.281, 5.193, 10.887], [3.321, 4.213, 11.515], [2.081, 8.043, 5.775], [0.166, 2.857, 7.373], [4.703, 9.292, 6.366], [2.824, 4.592, 9.975], [6.062, 10.117, 6.877], [10.09, 9.16, 5.466], [6.469, 6.668, 12.97], [6.029, 2.026, 8.993], [2.685, 5.675, 12.079], [9.2, 10.286, 6.242], [1.05, 9.42, 9.694], [1.528, 3.759, 9.517], [1.179, 9.63, 11.29], [9.614, 5.577, 7.904], [0.753, 0.649, 11.693], [4.85, 0.239, 14.578], [9.913, 2.378, 10.042], [6.267, 6.156, 8.432], [3.837, 6.647, 12.761], [4.55, 5.86, 6.523], [2.698, 9.547, 11.857], [10.116, 6.56, 5.536], [7.469, 5.895, 6.216], [5.995, 3.833, 6.993], [8.076, 2.392, 7.451], [5.881, 0.542, 9.668], [9.116, 7.974, 15.988], [9.087, 5.544, 6.327], [10.148, 1.822, 11.558], [3.85, 4.76, 8.694], [0.381, 8.357, 11.965], [8.987, 6.792, 12.256], [5.366, 6.842, 10.58], [9.405, 7.753, 10.871], [6.465, 2.39, 7.475], [8.796, 1.21, 12.151], [-0.046, 6.81, 9.997], [7.701, 5.73, 12.36], [6.014, 4.741, 20.709], [7.955, 0.582, 20.351], [4.264, 0.702, 22.354], [7.756, 1.964, 23.933], [5.335, 0.18, 18.2], [2.256, 8.579, 18.8], [2.0, 4.466, 18.792], [6.002, 3.115, 24.362], [4.342, 2.238, 19.838], [6.817, 1.137, 17.253], [9.502, 4.55, 22.831], [1.01, 2.78, 19.423], [4.263, 5.952, 22.349], [9.509, 0.674, 24.307], [0.752, 0.708, 22.35], [4.258, 7.212, 23.93], [7.161, 2.078, 19.269], [7.733, 10.067, 18.565], [9.512, 8.365, 24.36], [7.759, 8.68, 22.547], [4.261, 8.679, 22.542], [6.09, 10.112, 20.689], [6.07, 7.154, 20.092], [4.257, 1.964, 23.933], [9.433, 1.98, 20.528], [4.229, 6.219, 20.204], [0.398, 3.025, 15.491], [5.7, 3.445, 19.182], [4.76, 9.098, 14.661], [0.754, 1.965, 23.932], [-0.127, 0.308, 18.343], [0.753, 3.432, 22.541], [0.755, 7.215, 23.927], [2.291, 10.0, 20.62], [9.332, 4.821, 20.714], [9.456, 3.53, 19.208], [6.012, 0.674, 24.305], [4.256, 3.426, 22.538], [2.505, 5.922, 24.292], [9.509, 9.802, 22.834], [7.752, 5.958, 22.35], [2.504, 4.545, 22.828], [7.753, 3.431, 22.543], [0.747, 5.955, 22.347], [3.746, 6.146, 15.665], [0.121, 4.872, 18.165], [0.477, 8.078, 18.202], [9.384, 9.051, 17.743], [2.838, 4.66, 20.617], [2.506, 8.362, 24.358], [8.692, 2.28, 14.742], [4.23, 0.307, 20.06], [4.592, 5.074, 18.463], [6.007, 5.922, 24.306], [2.53, 6.614, 19.105], [6.006, 8.364, 24.364], [6.154, 8.693, 18.703], [6.012, 9.798, 22.836], [7.764, 0.707, 22.352], [0.611, 0.851, 20.128], [7.76, 6.048, 20.175], [6.005, 4.549, 22.833], [2.704, 3.2, 17.289], [9.504, 3.116, 24.36], [2.506, 0.673, 24.301], [7.758, 7.212, 23.934], [2.505, 3.114, 24.358], [7.755, 4.731, 18.655], [8.305, 7.479, 18.743], [0.758, 8.682, 22.536], [9.502, 5.924, 24.302], [2.509, 9.798, 22.833], [3.776, 1.02, 15.515], [0.079, 3.073, 12.531], [9.585, 9.935, 20.703], [9.805, 1.572, 16.141], [8.58, 10.51, 16.216], [1.799, 8.163, 14.614], [7.752, 9.506, 13.169], [2.662, 0.447, 18.469], [7.287, 8.902, 15.101], [2.57, 1.398, 16.873], [4.206, 8.597, 19.489], [6.164, 8.237, 16.867], [7.095, 5.632, 15.972], [9.916, 5.424, 14.988], [0.165, 7.125, 13.795], [1.071, 0.663, 16.083], [8.849, 2.452, 17.453], [3.396, 7.91, 15.389], [8.868, 5.972, 16.891], [1.433, 5.635, 13.054], [5.309, 4.887, 16.36], [3.036, 8.718, 16.992], [5.818, 2.891, 17.15], [9.739, 3.748, 14.084]]}, "notes_on_the_results": {"known_limit": "Where our DFT code holds a lanthanide's 4f shell in the core, it uses pslibrary's PAW files with an added f projector. That projector was set by agreement with VASP, so a repeat in VASP isn't wholly independent. "}, "run_times": ["melt and quench of 2 cells with the learned potential PET-MAD, 64 runs (168 atoms): 2,195 to 6,364 s each on 4 vCPUs (AMD EPYC, Intel Xeon).", "r²SCAN relaxation in our DFT code, 128 runs (168 atoms): 156 to 834 s each on 16 vCPUs (AMD EPYC, Intel Xeon).", "HSE06 single point in our DFT code, 4 runs (168 atoms): 662 to 961 s each on 16 vCPUs (AMD EPYC)."]}